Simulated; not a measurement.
{"formula": "La3YMg", "space_group": "C2/m", "property": "electric field gradients and quadrupole couplings", "method": {"name": "r²SCAN", "program": "dft", "known_error": "These runs use the DFT code's usual PAW data, as the ground state did."}, "notes": ["The gradients are for atoms at rest. Vzz is the tensor's principal value of largest size. A coupling is the size of eQVzz/h, for the isotope's tabulated quadrupole moment Q (Stone, IAEA, INDC(NDS)-0833, 2021). A site's number counts its element's sites in the structure's order.", "The gradients are those of the magnetic state, whose order, uneven filling of the orbitals or slight distortion can give a site a gradient or an asymmetry that the structure's symmetry forbids. Where it makes a site's atoms differ, the largest is given. An NQR line leaves out the hyperfine field of that order, which would split it.", "The remaining notes are on the crystal's structure and ground state.", "r²SCAN can give a metal moments that are too large, or that the real one lacks, and can choose the wrong order."], "caution": "Some of these results are doubtful; see the notes after them.", "structure": {"cell": {"a": 11.82, "b": 5.51, "c": 10.666, "beta": 96.8}, "sites": [["La", "4i", 0.088, 0, 0.3763], ["La", "4i", 0.1548, 0, 0.0511], ["La", "4i", 0.2305, 0, 0.7236], ["Y", "4i", 0.4674, 0, 0.1592], ["Mg", "4i", 0.3802, 0, 0.4424]], "relaxed_in": "r²SCAN", "starting_structure": "a calculated one from the Alexandria database"}, "values": {"sites": {"La1": {"Vzz_1e21_V_per_m2": 9.3, "asymmetry": 0.07, "Vzz_axis": "towards a neighbouring La", "isotope": "139La", "quadrupole_coupling_size_MHz": 46.3, "highest_NQR_line_MHz": 9.92}, "La2": {"Vzz_1e21_V_per_m2": 3.78, "asymmetry": 0.83, "Vzz_axis": "at 16° to its shortest bond (to La)", "isotope": "139La", "quadrupole_coupling_size_MHz": 18.8, "highest_NQR_line_MHz": 3.74}, "La3": {"Vzz_1e21_V_per_m2": 3.2, "asymmetry": 0.48, "Vzz_axis": "along its bonds to La and Y", "isotope": "139La", "quadrupole_coupling_size_MHz": 16.0, "highest_NQR_line_MHz": 3.34}, "Y": {"Vzz_1e21_V_per_m2": -1.19, "asymmetry": 0.23}, "Mg": {"Vzz_1e21_V_per_m2": 0.37, "asymmetry": 0.54, "isotope": "25Mg", "quadrupole_coupling_size_MHz": 1.79, "highest_NQR_line_MHz": 0.511}}}, "ground_state": {"method": "r²SCAN", "program": "dft", "energy_above_hull_meV_per_atom": null, "magnetic_order": "ferromagnetic"}, "notes_on_the_results": {"notes": ["At Y and Mg, a coarser mesh of k-points may change the gradient by up to a quarter, or by 0.04 × 10²¹ V/m² where it is small.", "Where the asymmetry is near 1, Vzz's sign and axis say little.", "The remaining notes are on the crystal's structure and ground state.", "We don't give the energy above the hull, which is in doubt."]}, "run_times": {"this_property": ["r²SCAN single point with electric field gradients (10 atoms, 1,176 k-points, spin-polarised): 13 min on 16 vCPUs (Intel Xeon).", "r²SCAN single point with electric field gradients on a coarser k-mesh as a check (10 atoms, 576 k-points, spin-polarised): 3.0 min on 16 vCPUs (Intel Xeon).", "Together these used 4.3 vCPU-hours."]}}